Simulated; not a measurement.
{"formula": "LaVB4", "space_group": "P6/mmm", "property": "relaxed structure and formation energy", "method": {"name": "r²SCAN", "program": "dft", "known_error": "On alloys and other crystals with few anions or none in our tests, it missed measured formation enthalpies by 0.05 eV per atom and volumes by 1.5% on average. Its competing phases and elements may have used any of our builds. Put on one zero, their energies agreed within 0.13 meV per atom in nine of ten, but about one magnetic run in fifty ended in another state."}, "notes": ["A learned potential took the relaxation's first steps, and DFT finished it. No distortion of lower symmetry was looked for, except any that an order of spins or orbitals brings, so the crystal may be unstable against one.", "The hull is built from a list of measured and predicted phases of these elements, in the same method. Most of those were relaxed by a learned potential and then loosely by DFT, which in a few left the potential's cell as it was.", "In our tests the cohesive energies of 22 transition metals missed by 0.4 eV per atom on average, and a compound carries its elements' errors in proportion.", "The states at the Fermi level are averaged over about 0.1 eV."], "structure": {"cell": {"a": 3.08, "c": 7.611}, "sites": [["La", "1a", 0, 0, 0], ["V", "1b", 0, 0, 0.5], ["B", "4h", "1/3", "2/3", 0.3024]], "relaxed_in": "r²SCAN", "before_relaxation": {"source": "a calculated one from the Open Quantum Materials Database", "space_group": "P6/mmm", "cell": {"a": 3.085, "c": 7.563}, "sites": [["La", "1a", 0, 0, 0], ["V", "1b", 0, 0, 0.5], ["B", "4h", "1/3", "2/3", 0.3006]]}}, "values": {"formation_energy_eV_per_atom": -0.546, "energy_above_hull_meV_per_atom": 149, "cohesive_energy_eV_per_atom": 6.11, "band_gap_eV": 0.0, "states_at_fermi_level_per_eV_per_atom": 0.2, "unenhanced_sommerfeld_coefficient_mJ_per_K2_per_mol_of_atoms": 0.48, "density_g_per_cm3": 6.19, "volume_Å3_per_atom": 10.42, "magnetic_order": "none", "dimensions_of_bonding": 3, "is_polar": false, "nearest_neighbours_Å": {"B–B": 1.78, "V–B": 2.33, "La–B": 2.91}, "neighbours": {"La": "12 B at 2.91 Å and 6 La at 3.08 Å", "V": "12 B at 2.33 Å and 6 V at 3.08 Å", "B": "3 B at 1.78 Å, 3 V at 2.33 Å and 3 La at 2.91 Å"}, "shortest_distances_of_other_pairs_Å": {"La–V": 3.81}, "lowest_mixture_of_other_formulas": [{"formula": "LaB4", "space_group": "P4/mbm", "share_of_atoms": 0.625, "formation_energy_eV_per_atom": -0.623, "structure_is_from": "the Materials Project"}, {"formula": "VB", "space_group": "Cmcm", "share_of_atoms": 0.333, "formation_energy_eV_per_atom": -0.917, "structure_is_from": "the Materials Project"}, {"formula": "La", "share_of_atoms": 0.042}], "energy_above_that_mixture_meV_per_atom": 149}, "notes_on_the_results": {"notes": ["The formation energy is relative to double hcp La, bcc V and α-rhombohedral B.", "Another structure of this formula, one built by analogy with a form of GdVB₄, in space group Pbam, lies 22 meV per atom below the crystal. That structure has a formation energy of −0.568 eV per atom and 11.3 Å³ per atom, and is listed with 24 atoms in its primitive cell. On its own mesh of k-points, that structure's gap is zero in r²SCAN.", "No lower state came from starting with parallel or opposed spins.", "Its electrons could fill whole bands, but these overlap the next by at least 0.81 eV."]}, "run_times": {"relaxation_and_ground_state": ["The learned potential PET-OMat, first guess at the structure, which DFT may not use (6 atoms): 9 s on 4 vCPUs (AMD EPYC).", "r²SCAN single point, 8 runs: from 5 s (6 atoms, 864 k-points, light settings) to 13 s (12 atoms, 432 k-points, spin-polarised, light settings) on 4 vCPUs (Intel Xeon), summing to 63 s.", "r²SCAN single point, 2 runs (12 atoms, spin-polarised, light settings): 10 s (432 k-points) and 12 s (360 k-points) on 16 vCPUs (Intel Xeon).", "r²SCAN relaxation (6 atoms, 720 k-points, 5 steps): 9 s on 4 vCPUs (Intel Xeon).", "r²SCAN single point with band energies (6 atoms, 845 k-points, bands at 260 k-points): 11 s on 4 vCPUs (Intel Xeon).", "Together these used 12 vCPU-minutes."]}}